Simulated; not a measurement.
{"formula": "InAlN2", "space_group": "Pna2_1", "property": "point defect", "of": {"defect": "interstitial H"}, "method": {"name": "r²SCAN supercell at one k-point, searched from several starting structures in PBEsol, corrected for its size, and set against HSE06's band edges", "program": "VASP 6.6.1, with our DFT code for the band edges and the permittivity, and pydefect 0.10.1 for the correction", "known_error": "Hydrogen's levels were 0.07 eV from measured ones on average in eight semiconductors; formation energies were 0.5 eV off for Schottky and Frenkel pairs, nearly all in halides, and a like calculation of neutral oxygen vacancies was 0.8 eV off."}, "notes": ["Charges from +1 to −1 were calculated, in a supercell of 64 atoms whose images lie 10.3 Å apart. There, at one mean-value k-point, away from Γ, VASP relaxed twelve defect structures with PBEsol, and then, with r²SCAN, the best at each charge that the defect held. A relaxation stops, often at its first step in the second functional, once it is predicted to gain under 4 meV more in the first or 8 meV in the second, and that gain is counted. One that runs out of steps may have up to 50 meV left. The size correction (after Kumagai and Oba) uses a static permittivity of 9.7 to 11.2 by axis.", "Only its likeliest places were calculated, so a lower one may have been missed. Only the nearest neighbours are listed, so longer bonds may be left out. HSE06 often makes so wide a gap too narrow, by a few tenths of an eV or, in the widest, by over 2 eV, so levels may lie further from one edge or both than is given, and one just inside the true gap may be missed. The edges' error also passes into the formation energies of charged states, and of those with a shallow or localised carrier.", "The remaining notes are on the crystal's structure and ground state.", "The gap in r²SCAN is typically 20 to 30% too narrow, by our tests."], "values": {"host_band_gap_eV": 2.78, "stable_charges": [1, 0], "transition_levels": [{"charges": "+1/0", "above_valence_band_eV": 2.75, "below_conduction_band_eV": 0.03, "kind": "shallow donor"}], "formation_energy_with_fermi_level_at_valence_band_top_eV": {"+1": -0.55, "0": 2.2, "-1": 5.45}, "formation_energy_with_fermi_level_in_mid_gap_eV": 0.84, "growth_for_these_energies": {"favours_the_defect": "most", "chemical_potentials_from_elements_at_0_K_eV": {"H": -0.71}, "in_equilibrium_with": ["H₂ gas at 1000 K and 1 bar"]}}, "structure": {"cell": {"a": 5.714, "b": 6.646, "c": 5.359}, "sites": [["In", "4a", 0.0908, 0.1235, 0], ["Al", "4a", 0.0761, 0.6256, 0.0028], ["N", "4a", 0.0596, 0.6032, 0.3545], ["N", "4a", 0.1042, 0.147, 0.4061]], "relaxed_in": "r²SCAN", "starting_structure": "a calculated one from the Materials Project"}, "ground_state": {"method": "r²SCAN", "program": "our DFT code", "energy_above_hull_meV_per_atom": 14, "magnetic_order": "none"}, "notes_on_the_results": {"notes": ["Aligned by the mean electrostatic potential, HSE06's valence-band top lies 0.59 eV below r²SCAN's, and its conduction-band bottom 0.12 eV above r²SCAN's, whose gap is 2.07 eV with the supercell's settings. Unless it is said below, a deep level stays put while those edges move, so its depth changes by that edge's shift.", "The level (+1/0) is shallow: no deeper state of its electron was found by a search that began in PBEsol, and a hydrogen-like model with a calculated band mass of 0.23 free-electron masses binds it by roughly 0.03 eV. No negative state was found to be stable in the gap (though the crossing (+1/−1) lies only 0.22 eV inside the conduction band).", "At a charge of +1, it has 1 N at 1.04 Å.", "At a charge of −1 it or the atoms near it can rearrange, but the best such structure that was found misses being stable by 0.48 eV where it comes nearest: it has 2 In at 1.89 to 1.97 Å and 1 Al at 1.98 Å.", "H₂ is taken as no richer than at 1000 K and 1 bar, and all else is at 0 K. With the Fermi level less than 0.55 eV above the valence-band top its energy is below zero, so it would form until it had pushed the Fermi level back."]}, "run_times": {"this_property": ["Our DFT code, r²SCAN single point (16 atoms, 48 k-points): 12 s on 4 vCPUs (Intel Xeon 6975P-C).", "Our DFT code, HSE06 single point with band energies (16 atoms, 54 k-points, bands at 2 k-points): 54 s on 16 vCPUs (AMD EPYC).", "Our DFT code, r²SCAN single point with band energies (16 atoms, 108 k-points, bands at 4 k-points): 10 s on 4 vCPUs (AMD EPYC 9R45).", "Our DFT code, r²SCAN DFPT Γ-point phonons, permittivity and Born charges with their ground state (16 atoms, 72 k-points, further k-points of its own for the field's response): 5 s on one H100 GPU.", "pydefect, finite-size charge corrections, 13 runs: 1 to 3 s each on 4 vCPUs (AMD EPYC), summing to 25 s.", "Its runs, timed or not, include those on the perfect crystal, and any on an element, but not those behind its hull of competing phases."]}}